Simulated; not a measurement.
{"formula": "HfZr2Ni4Bi2Sb2", "space_group": "I-42m", "property": "phonon spectrum", "method": {"name": "harmonic phonons by finite displacements in r²SCAN", "program": "The DFT code for the forces and phonopy 4.13 for the interpolation, with our own scripts for the force constants and sums", "known_error": "In our tests of r²SCAN on insulators without moments, the highest optical frequency at Γ, without any longitudinal shift, was typically 1.3% from the measured one (91 crystals) and the entropy at 298 K 1.2% (62), with nine in ten within about 6 and 4%, but one soft polar mode was 30% too low."}, "notes": ["The force constants are from frozen waves at 4 distinct wavevectors, on a superlattice that is at least 12 Å across.", "The LO–TO splitting is from Born charges and ε∞ found by perturbation theory with r²SCAN.", "The optical frequencies at Γ are without the shift of the longitudinal modes.", "The sums over the modes are given whether or not the crystal survives to each temperature, and leave out anharmonicity and thermal expansion.", "An instability between the calculated wavevectors could be missed, as could a weak one to a uniform strain.", "The Debye temperature is that of a Debye spectrum with the same mean frequency, and can lie far from the usual one, which rests on the sound waves.", "The dispersion's lines are in the reciprocal axes of the conventional cell, and run from Γ up to the wave that doubles the primitive cell. A point with * is interpolated, which is least sure for the lowest branches, and can make a real mode imaginary. At ζ = 0 the longitudinal modes have their shift for that direction.", "Wavevectors q are in the reciprocal axes of the conventional cell.", "The vibrations are calculated without spin–orbit coupling, which can shift them with such heavy atoms.", "The remaining notes are on the crystal's structure and ground state.", "Without spin–orbit coupling, the gap in r²SCAN of a compound of Pb, Bi or Po can be far wider than the real one, as it is in PbTe and Bi₂Te₃."], "structure": {"cell": {"a": 6.109, "c": 12.193}, "sites": [["Hf", "2a", 0, 0, 0], ["Zr", "4d", 0, 0.5, 0.25], ["Ni", "8i", 0.2371, 0.2371, 0.1327], ["Bi", "4c", 0, 0.5, 0], ["Sb", "4e", 0, 0, 0.2616]], "relaxed_in": "r²SCAN", "starting_structure": "a calculated one from the Open Quantum Materials Database"}, "values": {"has_imaginary_modes": false, "highest_frequency_cm-1": 252, "optical_frequencies_at_gamma_cm-1": [74, 74, 94, 99, 99, 114, 118, 118, 121, 140, 146, 146, 173, 173, 177, 186, 186, 193, 204, 211, 214, 217, 217, 217, 218, 228, 228, 236, 240, 240], "highest_longitudinal_frequency_at_gamma_cm-1": 252, "frequencies_at_zone_boundary_cm-1": {"q = (1/2, 1/2, 0)": [53, 66, 82, 85, 99, 104, 105, 111, 111, 126, 129, 138, 139, 141, 150, 160, 166, 178, 181, 184, 186, 203, 212, 215, 216, 218, 220, 222, 223, 226, 231, 233, 236], "q = (0, 0, 1)": [54, 54, 67, 67, 83, 83, 94, 96, 107, 118, 118, 118, 123, 150, 150, 159, 168, 179, 179, 184, 184, 204, 216, 216, 217, 219, 226, 229, 229, 229, 239, 239, 249], "q = (1/2, 0, 1/2)": [58, 65, 67, 78, 86, 96, 102, 106, 111, 118, 121, 125, 143, 150, 152, 164, 164, 178, 178, 185, 185, 204, 205, 211, 214, 217, 220, 224, 226, 232, 236, 243, 244]}, "dispersion_cm-1": {"(ζ, 0, 0)": {"ζ = 0": [0, 0, 0, 74, 74, 94, 99, 99, 114, 118, 118, 121, 140, 146, 146, 173, 173, 177, 186, 186, 193, 204, 211, 214, 217, 217, 218, 222, 228, 236, 239, 240, 245], "ζ = 1/2*": [58, 62, 65, 74, 92, 97, 101, 103, 111, 119, 124, 127, 145, 148, 154, 165, 168, 172, 174, 183, 189, 202, 207, 212, 214, 217, 220, 222, 229, 231, 238, 241, 244], "ζ = 1": [54, 54, 67, 67, 83, 83, 94, 96, 107, 118, 118, 118, 123, 150, 150, 159, 168, 179, 179, 184, 184, 204, 216, 216, 217, 219, 226, 229, 229, 229, 239, 239, 249]}, "(ζ, ζ, 0)": {"ζ = 0": [0, 0, 0, 74, 74, 94, 99, 99, 114, 118, 118, 121, 140, 146, 146, 173, 173, 177, 186, 186, 193, 204, 211, 214, 217, 217, 218, 222, 228, 236, 239, 240, 245], "ζ = 1/4*": [46, 48, 69, 74, 86, 93, 108, 109, 117, 118, 124, 129, 135, 139, 148, 164, 176, 178, 181, 182, 192, 205, 208, 214, 215, 218, 220, 222, 225, 234, 236, 237, 242], "ζ = 1/2": [53, 66, 82, 85, 99, 104, 105, 111, 111, 126, 129, 138, 139, 141, 150, 160, 166, 178, 181, 184, 186, 203, 212, 215, 216, 218, 220, 222, 223, 226, 231, 233, 236]}, "(0, 0, ζ)": {"ζ = 0": [0, 0, 0, 74, 74, 94, 99, 99, 114, 118, 118, 121, 140, 146, 146, 173, 173, 177, 185, 185, 194, 207, 211, 214, 217, 217, 217, 218, 228, 228, 240, 240, 252], "ζ = 1/2*": [33, 33, 61, 73, 73, 92, 92, 101, 109, 113, 118, 118, 132, 148, 148, 171, 176, 176, 180, 185, 185, 205, 214, 216, 217, 217, 222, 225, 229, 229, 239, 239, 250], "ζ = 1": [54, 54, 67, 67, 83, 83, 94, 96, 107, 118, 118, 118, 123, 150, 150, 159, 168, 179, 179, 184, 184, 204, 216, 216, 217, 219, 226, 229, 229, 229, 239, 239, 249]}}, "density_of_states": {"bin_width_cm-1": 20, "percent_of_modes": [0, 1, 4, 6, 8, 11, 8, 7, 11, 7, 17, 16, 3]}, "mean_frequency_cm-1": 161, "mean_frequency_by_element_cm-1": {"Hf": 123, "Zr": 181, "Ni": 196, "Bi": 103, "Sb": 146}, "debye_temperature_of_the_mean_frequency_K": 308, "widest_gap_cm-1": 8, "branch_groups": [{"branches": 21, "range_cm-1": [0, 194], "kinetic_energy_percent": {"Bi": 27, "Sb": 22, "Ni": 20, "Zr": 17, "Hf": 13}}, {"branches": 12, "range_cm-1": [202, 252], "kinetic_energy_percent": {"Ni": 65, "Zr": 21, "Sb": 11}}], "zero_point_energy_meV_per_atom": 29.8, "vibrational_free_energy_meV_per_atom": {"50 K": 29, "100 K": 26, "200 K": 6, "298 K": -24, "600 K": -160, "1000 K": -400}, "vibrational_entropy_J_per_K_mol_atoms": {"50 K": 3.3, "100 K": 11.4, "200 K": 25.0, "298 K": 34.1, "600 K": 51.0, "1000 K": 63.7}, "isochoric_heat_capacity_J_per_K_mol_atoms": {"50 K": 7.1, "100 K": 16.2, "200 K": 22.1, "298 K": 23.6, "600 K": 24.6, "1000 K": 24.8}, "isochoric_specific_heat_at_298_K_J_per_g_K": 0.206, "mean_on_site_force_constant_N_per_m": {"Hf": 176, "Zr": 191, "Ni": 139, "Bi": 156, "Sb": 171}, "rms_displacement_along_one_axis_at_298_K_Å": {"Hf": 0.066, "Zr": 0.065, "Ni": 0.072, "Bi": 0.074, "Sb": 0.069}, "rms_displacement_along_one_axis_at_0_K_Å": {"Hf": 0.03, "Zr": 0.034, "Ni": 0.04, "Bi": 0.031, "Sb": 0.033}, "rms_displacement_by_axis_at_298_K_Å": {"Hf": {"c": 0.07, "perpendicular to c": 0.064}, "Zr": {"c": 0.064, "perpendicular to c": 0.065}, "Ni": {"c": 0.073, "perpendicular to c": 0.072}, "Bi": {"c": 0.062, "perpendicular to c": 0.08}, "Sb": {"c": 0.078, "perpendicular to c": 0.063}}}, "ground_state": {"method": "r²SCAN", "program": "dft", "energy_above_hull_meV_per_atom": 0, "magnetic_order": "none"}, "notes_on_the_results": {"notes": ["The zone's boundary is listed only where a wave doubles the cell. The softest mode there has 91% of its kinetic energy on Bi, and moves the atoms mostly perpendicular to c. Bi moves furthest."]}, "run_times": {"this_property": ["r²SCAN single point (11 atoms, 256 k-points): 35 s on 4 vCPUs (AMD EPYC).", "r²SCAN single point, 45 runs: from 19 s (11 atoms, 256 k-points) to 91 s (22 atoms, 128 k-points) on 16 vCPUs (AMD EPYC), summing to 44 min.", "r²SCAN DFPT permittivity and Born charges with their ground state (11 atoms, 5×5×5 k-mesh, further k-points of its own for the field's response): 36 s on 16 vCPUs (AMD EPYC).", "phonopy, phonon spectrum and thermal properties from given force constants (11 atoms): 3 s on 4 vCPUs (AMD EPYC).", "phonopy, phonon density of states from given force constants (11 atoms): 2 s on 4 vCPUs (AMD EPYC).", "phonopy, phonon dispersion from given force constants (11 atoms): 1 s on 4 vCPUs (AMD EPYC).", "Together these used 12 vCPU-hours."]}}